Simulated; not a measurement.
{"formula": "Hf2SnP", "space_group": "R3m", "property": "orbital make-up of the electronic states", "method": {"name": "r²SCAN, with Löwdin's projections of the states", "program": "our DFT code", "known_error": "In our tests on 61 crystals, our DFT code and VASP agreed within 0.05 eV on a centre and 1 point on a share nine times in ten, but another choice of orbitals often changes a share by 10 to 60% of itself, and typically moves a centre by 0.1 eV, or by 0.3 for an early metal's d and 0.7 for a metal's p."}, "notes": ["Our DFT code projects the states on free atoms' orbitals, made orthogonal by Löwdin's method, and our own script averages over energy, so counts and shares are approximate.", "A shell's centre is the mean energy of the middle 80% of its filled states, over all its element's atoms, and its marks are the means around their 10% and 90% points. Its count includes its share of the bonds, so a formally empty shell has one too.", "Energies are from the Fermi level, and states are counted down to −17 eV. A shell may have gaps between its marks, so its centre is a mean and needn't be a level. Weight in a distant band can pull a mark far out, and the centre too.", "Densities of states are of both spins, and are converged to about 5%, except beside narrow peaks and in dips. Those at the Fermi level are averaged over about 0.1 eV, so beside a steep edge they take in its tail.", "The rest of the states lies in shells that aren't named, such as most elements' outer s, or in no orbital, as between the atoms. Most metals' empty p shells aren't projected on, so their neighbours' counts and shares take in part of that weight.", "These states are calculated without spin–orbit coupling, which would split Hf 5d and Sn 5p.", "The remaining notes are on the crystal's structure and ground state.", "r²SCAN puts grey tin, the reference for Sn, about 0.1 eV per atom too far below white tin, the metal (against the real difference in Mehl et al., arXiv:2010.07168). So a metal's formation energy can be about 0.1 eV too high for each Sn atom, as our fit to measured intermetallics also finds, with a wide scatter. That changes its energy above the hull only where elemental Sn is a competing phase."], "values": {"filled_shells": {"Hf 5d": {"electrons_per_atom": 3.2, "centre_eV": -3.04, "lower_mark_eV": null, "upper_mark_eV": -0.6}, "Sn 5s": {"electrons_per_atom": 1.4, "centre_eV": -7.8, "lower_mark_eV": -9.6, "upper_mark_eV": -4.4}, "Sn 5p": {"electrons_per_atom": 2.8, "centre_eV": -2.97, "lower_mark_eV": -6.5, "upper_mark_eV": -1.1}, "P 3p": {"electrons_per_atom": 3.6, "centre_eV": -4.72, "lower_mark_eV": -6.3, "upper_mark_eV": -3.1}}, "states_at_the_fermi_level_per_eV_per_atom": 0.36, "mean_states_per_eV_per_atom_in_ranges_from_the_fermi_level": {"−1.5 to 0 eV": 0.4, "−0.3 to 0 eV": 0.35, "0 to 0.3 eV": 0.47, "0 to 1.5 eV": 0.58}, "shares_at_the_fermi_level_percent": {"Hf 5d": 71, "Sn 5p": 20, "P 3p": 3, "Sn 5s": 1, "the rest": 5}, "states_at_the_fermi_level_per_eV_per_atom_of_its_element": {"Hf 5d": 0.51, "Sn 5s": 0.012, "Sn 5p": 0.28, "P 3p": 0.043}}, "structure": {"cell": {"a": 3.573, "c": 22.163}, "sites": [["Hf", "3a", 0, 0, 0], ["Hf", "3a", 0, 0, 0.2008], ["Sn", "3a", 0, 0, 0.4324], ["P", "3a", 0, 0, 0.6009]], "relaxed_in": "r²SCAN", "starting_structure": "a calculated one from the Alexandria database"}, "ground_state": {"method": "r²SCAN", "program": "our DFT code", "energy_above_hull_meV_per_atom": 84, "magnetic_order": "none"}, "notes_on_the_results": {"notes": ["Part of Hf 5d lies far down, among the s bands, which pull its lower mark down to −8.0 eV, so that isn't given as a value.", "Within 1.5 eV of the Fermi level the density of states, per eV and atom and averaged over about 0.1 eV, is highest (0.72) at +1.30 eV. Within 1.5 eV of the Fermi level it is lowest (0.32) at −1.10 eV."]}, "run_times": {"this_property": ["Our DFT code, r²SCAN single point with density of states (4 atoms, 12×12×12 k-mesh, 21×21×21 k-mesh for the density of states): 26 s on 16 vCPUs (AMD EPYC)."]}}